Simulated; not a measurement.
{"formula": "Ti2Pd2Au", "space_group": "Cmcm", "property": "Bader charges", "method": {"name": "r²SCAN, with Bader's analysis of the density", "program": "our DFT code", "known_error": "In our tests on over 100 crystals, our DFT code's and VASP's mean charges of an element differed by 0.01 e in the median, and by about 0.3 e at most, in perchlorates, where our DFT code's match a calculation with all the electrons."}, "notes": ["A Bader charge is not an oxidation state: in a salt it's usually smaller, and in an alloy it also counts how the atoms share the space.", "Our own script averages the atoms' charges, and gives any maximum of the density on a bond between two like atoms of a non-metal or metalloid to those atoms.", "Electrons between the atoms, as in an electride, count as an atom's unless the density has a maximum there.", "The values leave out spin–orbit coupling."], "values": {"mean_charges_e": {"Ti": 1.54, "Pd": -0.85, "Au": -1.37}, "mean_basin_volumes_Å3": {"Ti": 9.9, "Pd": 18.2, "Au": 23.2}}, "structure": {"cell": {"a": 14.371, "b": 4.744, "c": 4.662}, "sites": [["Ti", "8g", 0.1121, 0.2273, 0.25], ["Pd", "8g", 0.196, 0.7172, 0.25], ["Au", "4c", 0, 0.7037, 0.25]], "relaxed_in": "r²SCAN", "starting_structure": "a calculated one, made by putting other elements into a structure from the Materials Project or the Crystallography Open Database and relaxing it with the learned potential PET-OMat"}, "ground_state": {"method": "r²SCAN", "program": "our DFT code", "energy_above_hull_meV_per_atom": 24, "magnetic_order": "none"}, "run_times": {"this_property": ["Our DFT code, r²SCAN single point with Bader charges (10 atoms, 576 k-points): 41 s on 4 vCPUs (AMD EPYC)."]}}